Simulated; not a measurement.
{"material": "amorphous Hf₇₀Zn₃₀ oxide", "nominal_atomic_percent": {"Hf": 25.93, "O": 62.96, "Zn": 11.11}, "how_its_cells_were_made": "The learned potential PET-MAD-S 1.6 cooled 6 melts of about 100 atoms (starting temperature 4200 to 4500 K) at 92 to 99 K/ps, with its pressure corrected to DFT's, to 45% of their starting temperature, and then to 300 K in a few ps. VASP, in r²SCAN+rVV10 without spin, then relaxed each glass's atoms and volume at 0 K. Springs kept the hot anions from pairing. So fast a quench leaves more disorder than a real glass has, and the composition may really crystallise or unmix.", "cell": "Number 4 of 6. One cell's values scatter about the glass's.", "atoms_in_the_cell": {"Hf": 26, "O": 63, "Zn": 11}, "structure": {"method": "A learned potential's quench, last relaxed in r²SCAN+rVV10 by our DFT code.", "cubic_cell_side_angstrom": 10.813, "positions_angstrom": {"Hf": [[8.76, 3.65, 6.07], [6.02, 4.77, 4.52], [2.04, 8.23, 7.83], [5.2, 7.28, 8.37], [9.45, 0.45, 0.84], [3.91, 9.67, 10.25], [6.59, 10.78, 2.12], [2.15, 5.33, 1.94], [0.94, 2.47, 6.18], [3.23, 1.25, 8.15], [8.05, 6.09, 2.76], [8.83, 1.82, 8.8], [2.72, 4.44, 8.46], [0.98, 9.98, 5.32], [9.88, 9.41, 8.55], [4.14, 2.22, 2.82], [10.03, 7.44, 0.25], [6.51, 10.38, 7.64], [3.57, 9.69, 2.57], [10.06, 7.2, 5.43], [6.14, 4.04, 8.38], [8.83, 6.17, 8.32], [8.77, 0.15, 4.53], [3.04, 7.32, 4.98], [4.89, 5.48, 0.7], [6.33, 8.57, 4.83]], "O": [[9.91, 9.18, 4.8], [8.01, 4.4, 4.29], [7.4, 9.43, 3.36], [10.07, 9.3, 1.01], [6.01, 8.48, 6.86], [0.49, 8.25, 9.48], [2.54, 9.31, 0.85], [4.34, 5.7, 4.96], [3.45, 7.84, 9.43], [6.89, 6.07, 8.16], [0.87, 6.6, 1.02], [3.65, 6.67, 1.68], [7.1, 6.8, 4.52], [8.76, 4.44, 1.79], [6.77, 1.68, 8.75], [10.51, 3.51, 4.95], [9.24, 7.9, 7.17], [4.51, 8.38, 3.98], [5.02, 0.71, 6.83], [8.25, 7.29, 1.26], [3.76, 3.95, 1.96], [0.2, 0.72, 1.99], [7.19, 10.25, 5.67], [1.12, 7.55, 5.88], [1.97, 5.89, 3.84], [3.64, 7.27, 6.92], [6.07, 3.9, 10.51], [4.94, 0.2, 3.68], [8.28, 3.87, 8.26], [1.76, 2.53, 8.44], [4.07, 0.87, 10.02], [5.91, 1.89, 1.57], [2.28, 0.93, 6.23], [1.81, 9.16, 3.54], [2.44, 2.65, 4.05], [9.86, 6.34, 3.62], [5.26, 2.9, 4.32], [2.83, 10.07, 8.54], [9.8, 5.6, 10.0], [7.6, 10.36, 0.46], [10.07, 2.39, 7.29], [8.44, 10.74, 7.9], [10.07, 0.35, 9.7], [8.05, 1.79, 5.51], [6.52, 3.91, 6.36], [4.36, 2.95, 8.23], [5.77, 6.94, 10.48], [8.37, 0.93, 2.68], [2.96, 4.93, 10.57], [9.52, 5.53, 6.52], [8.92, 2.38, 10.81], [1.66, 6.16, 8.38], [5.12, 9.65, 1.22], [0.65, 3.82, 1.8], [6.16, 5.22, 2.41], [0.53, 9.68, 7.25], [8.65, 8.01, 9.56], [2.12, 4.1, 6.5], [5.74, 9.32, 9.22], [2.86, 9.3, 5.86], [2.93, 0.76, 2.21], [4.55, 5.35, 8.44], [10.72, 0.83, 4.98]], "Zn": [[10.06, 4.07, 0.36], [0.91, 9.69, 1.84], [2.85, 4.39, 4.79], [2.03, 6.73, 10.26], [10.19, 4.31, 3.29], [1.23, 2.08, 2.65], [7.34, 3.29, 1.19], [7.05, 8.42, 10.8], [5.56, 1.96, 10.36], [3.91, 0.02, 5.39], [6.13, 1.95, 5.77]]}}, "density": {"method": "The volume that VASP's r²SCAN+rVV10 gave after the learned potential's quench.", "known_error": "It was 4% from the measured density (root mean square) in 45 oxide glasses and dense films.", "g_per_cm3": 8.36}, "thermal_conductivity": {"method": "Calculated by the harmonic theory of Allen and Feldman, in r²SCAN+rVV10 without spin, by our plane-wave PAW DFT code. That relaxed the cell's atoms again at its volume, to 0.003 eV/Å, and found its force constants by perturbation theory, at 500 eV and Γ. They were interpolated to 4×4×4 wavevectors, with the long-ranged forces of the Born charges. A mode's diffusivity sums its couplings to the others by the heat flux, and we gave that sum's delta function a Gaussian's standard deviation of 1 meV, which is four spacings of the lower half of the modes. The modes have Bose–Einstein statistics, and the structure is frozen at every temperature. Anharmonicity, the long free paths of sound waves, any electrons' heat and a film's interfaces are left out.", "known_error": "It usually reads low, and it failed its check on films. For about 55 bulk oxide glasses at room temperature, it gave a median 0.8 of the measured value, and 0.65 to 1.1 for eight in ten. About a quarter of those were measured as diffusivities, which we multiplied by our own heat capacities. For 19 oxide and nitride films the median was 0.8 too, but that range was 0.5 to 1.6, and it predicted the changes between one laboratory's films no better than assuming none. In–Zn and In–Ga–Zn oxides read 0.45 to 0.75, and no oxide of Hf or Zr could be checked. Other temperatures are nearly unchecked, and the cold values can be much lower still, as Si₃N₄'s was at 100 K.", "at_300_k_w_per_m_k": 0.788, "along_x_y_and_z_at_300_k_w_per_m_k": [0.807, 0.803, 0.755], "by_temperature_w_per_m_k": {"100 K": 0.409, "150 K": 0.55, "200 K": 0.656, "250 K": 0.733, "300 K": 0.788, "400 K": 0.858, "500 K": 0.897, "600 K": 0.92}}, "dielectric_response": {"method": "Perturbation theory in r²SCAN+rVV10 by our DFT code, on a shifted 2×2×2 mesh, with the ions' part from the harmonic modes at Γ. One soft mode can dominate that part in a cell.", "known_error": "These weren't themselves checked against measurements. In 356 oxide cells both constants were a median 2% above those of a method in VASP, whose static constant erred by about 25% against measured oxides. That one was 1.6 to 1.8 times too high for five of nine films with much La or Zr, and only 0.4 to 0.6 of the four highest measured constants, those of Nb₂O₅, SrTa₂O₆, LaLuO₃ and a bismuth borate.", "electronic_dielectric_constant": 4.15, "static_dielectric_constant": 17.1, "mean_born_charges_e": {"Hf": 4.91, "O": -2.41, "Zn": 2.2}}, "run_times": ["r²SCAN+rVV10 relaxation, perturbation theory with a field and Allen–Feldman sums in our DFT code (100 atoms): 805 s on 16 vCPUs (AMD EPYC)."]}